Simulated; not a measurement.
{"formula": "PaOIBr", "space_group": "R3m", "property": "magnetic ordering temperature, exchange couplings and magnons", "method": {"name": "r²SCAN linear response, with a classical Monte Carlo", "program": "The DFT code and UppASD 6.0.2", "known_error": "Our tests had too few crystals with such spins to give its error, but a weak ferromagnet's temperature can be over ten times too high."}, "notes": ["These values belong to the calculated collinear order, which may well not be the real one, and another order would have others.", "The spins are turned slightly, with all the electrons free to relax, and the energy is mapped on E = −Σ J e·e over pairs of unit vectors, so a positive J favours parallel spins.", "The response is on a k-mesh of 432 points, with 52 empty bands and a smearing of 0.05 eV.", "The Curie–Weiss temperature is much rougher than an ordering temperature, and can have the wrong sign where couplings compete.", "The remaining notes are on the crystal's structure and ground state.", "Few compounds of Pa have been made, so a missing competing phase is likelier than usual.", "A partly filled 5f shell has several states in r²SCAN, and a calculation can end in one that is up to 0.1 eV per atom above the lowest, with another gap and another ranking of the magnetic orders.", "r²SCAN+rVV10 can give a metal moments that are too large, or that the real one lacks, and can choose the wrong order."], "caution": "Some of these results are doubtful; see the notes after them.", "values": {"curie_temperature_K": null}, "structure": {"cell": {"a": 3.867, "c": 23.521}, "sites": [["Pa", "3a", 0, 0, 0], ["O", "3a", 0, 0, 0.3332], ["I", "3a", 0, 0, 0.7678], ["Br", "3a", 0, 0, 0.5754]], "relaxed_in": "r²SCAN+rVV10", "starting_structure": "a calculated one from the Alexandria database"}, "ground_state": {"method": "r²SCAN+rVV10", "program": "dft", "energy_above_hull_meV_per_atom": 2, "magnetic_order": "ferromagnetic", "kind_of_order_is_decided_in_this_method": false}, "notes_on_the_results": {"notes": ["Because of the f moments of Pa, none of the figures below is given as a value.", "An oxide or a halide without a gap is often a false metal, whose couplings can be far from the real crystal's.", "In this calculation it is a metal. Its spins are Pa 1.00 μB, with what they induce around them. Spin–orbit coupling is left out, and the functional describes the f moments of Pa badly, so what follows may be far from the truth.", "The chief couplings in meV, each with the first atom's number of such neighbours: Pa–Pa +32.9 (6 at 3.87 Å), −5.1 (6 at 6.70 Å), −2.3 (6 at 7.73 Å), −0.04 (6 at 8.15 Å).", "All of one atom's couplings add up to: Pa +158 meV. The model fades them out between 7 and 14 Å, and each sum is of the faded ones, though the chief couplings are given whole.", "In the model this order is stable against every small turn, so no spiral, canting or other order lies lower.", "In a classical Monte Carlo (UppASD) it orders at 203 K, against 611 K in mean field. In one direction its order has next to no stiffness, since its layers or chains are hardly coupled or since couplings cancel, and a lone layer or chain of such spins never quite orders. So the Monte Carlo's figure is only an estimate: the temperature at which the order spreads across the finite sample that was simulated, or across one of its layers. Whether and where the real crystal orders would depend on its anisotropy and on quantum fluctuations, which are left out. The Curie–Weiss temperature is +611 K.", "Magnons, by UppASD's linear spin-wave theory without anisotropy: their band is 567 meV wide, and the stiffness D of ħω = Dq² is 103 meV Å², the geometric mean of three principal values that run from 2.9 to 620. That is an exchange stiffness A of 0.41 pJ/m. The higher magnons would be broadened by the electrons' spin flips. The model holds these small moments at a fixed size, so its magnons may be far off.", "The remaining notes are on the crystal's structure and ground state.", "The ground state's moments on protactinium are the spins alone, without the orbital moments that spin–orbit coupling brings. The real moments on protactinium, and their order, may be quite different, or they may vanish.", "The magnetic order is undecided, since the lowest states are too close to rank with confidence.", "r²SCAN puts the filled 5f levels of protactinium too high and the empty ones too low, which can close a gap, and then makes its magnetic order unreliable. Such salts are usually insulators, so the real crystal may well have a gap.", "Spin–orbit coupling takes the ground state's density of states at the Fermi level from 0.03 to 0.08 per eV per atom."]}, "run_times": {"this_property": ["r²SCAN single point (4 atoms, 196 k-points, spin-polarised, light settings): 10 s on 4 vCPUs (Intel Xeon).", "r²SCAN single point with exchange couplings (4 atoms, 432 k-points, spin-polarised): 2.1 min on 16 vCPUs (Intel Xeon).", "UppASD, classical Heisenberg Monte Carlo temperature scan with the model's ground state and spin waves (1 spin and 57 couplings per cell, supercells of some thousands of spins): 43 s on 16 vCPUs (AMD EPYC).", "Together these used 46 vCPU-minutes."]}}